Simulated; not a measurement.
{"formula": "NH4Cl", "space_group": "P-43m", "property": "relaxed structure and ground state", "method": {"name": "r²SCAN+D3", "program": "dft", "in_general": "The crystal is relaxed with density functional theory in a plane-wave PAW code, using r²SCAN+D3, with spin. That is r²SCAN, a meta-GGA functional, with the D3(BJ) correction for dispersion forces. DFT starts from a learned potential's guess (PET-MAD or PET-OMat) where that lies near the starting structure, and from the starting structure too where the guess goes far. A few collinear magnetic orders are tried wherever a moment survives, and the relaxation keeps the starting symmetry unless such an order lowers it. All this is at 0 K, for perfectly ordered crystals, without zero-point energy, spin–orbit coupling or a Hubbard U. D3 adds an attraction between pairs of atoms, whose strength goes by their elements and their numbers of neighbours. It is used with Becke–Johnson damping and without its three-body term. D4 has one, but its pair terms differ too, since they depend on charges and have other fitted numbers. In the binding between layers, chains or molecules, that difference outweighed the triples in about half of 38 crystals that we compared. For some elements the pairs' strength can change abruptly with the number of neighbours, which put steps of up to 75 meV per atom in the energies of their measured crystals as we scaled the cells. Such steps turned up with Cr, Mn, Fe, Co, Ni, Ge, Mo, Tc, Ru, Pd, In, Sn, W, Re, Tl and Pb, though seldom with some of them.", "caveats": ["At room temperature it is cubic, with its NH₄ ions in two orientations at random. This is the cubic form that it takes when cold, in which they all have the same."]}, "structure": {"cell": {"a": 3.803}, "sites": [["N", "1a", 0, 0, 0], ["H", "4e", 0.1566, 0.1566, 0.1566], ["Cl", "1b", 0.5, 0.5, 0.5]], "relaxed_in": "r²SCAN+D3", "starting_structure": "a calculated one from the Materials Project", "before_relaxation": {"space_group": "P-43m", "cell": {"a": 3.809}, "sites": [["N", "1a", 0, 0, 0], ["H", "4e", 0.1567, 0.1567, 0.1567], ["Cl", "1b", 0.5, 0.5, 0.5]]}}, "values": {"volume_Å3_per_atom": 9.16, "density_g_per_cm3": 1.62, "formation_energy_eV_per_atom": -0.7, "band_gap_eV": 5.84, "least_direct_gap_eV": 5.84, "magnetic_order": "none"}, "notes_on_the_results": {"notes": ["Relaxed NH₄Cl: space group P-43m, 6 atoms in the primitive cell, 9.16 Å³ per atom, 1.62 g/cm³", "Neighbours: N has 4 H at 1.03 Å. H has 1 N at 1.03 Å, and faces 1 Cl at 2.26 Å (N–H···Cl 180°). Cl has 4 H at 2.26 Å.", "The strongest bonds, judged by their lengths, form separate NH₄ groups and single Cl atoms, and the shortest contact between those is H–Cl at 2.26 Å. Between atoms other than H it is N–Cl at 3.29 Å.", "Formation energy: −0.700 eV per atom, from N₂ molecules, H₂ molecules and Cl₂ molecules.", "Magnetism: no moments survive from a start with parallel spins.", "Band gap (r²SCAN+D3): 5.84 eV, direct, at Γ."]}, "run_times": {"this_calculation": ["r²SCAN+D3 single point (6 atoms, 256 k-points, spin-polarised): 6 s on 4 vCPUs (Intel Xeon).", "r²SCAN+D3 relaxation, 2 runs (6 atoms): 5 s (256 k-points, 6 steps) and 5 s (686 k-points, 2 steps) on 4 vCPUs.", "r²SCAN+D3 single point with band energies, 2 runs (6 atoms, 256 k-points): 4 s (bands at 3 k-points) and 5 s (bands at 72 k-points) on 4 vCPUs.", "s-dftd3, D3 dispersion energies at several volumes (6 atoms): 1 s on 4 vCPUs (Intel Xeon).", "Together these used 1.7 vCPU-minutes."]}}